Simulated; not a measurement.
{"formula": "Co5RuAl6", "space_group": "Cmmm", "property": "altermagnetism and spin splitting", "method": {"name": "r²SCAN", "program": "dft", "known_error": "Its classing of a given order agreed with a second analysis for all 137 antiferromagnets in our tests, so it is as sure as the calculated order and structure."}, "caution": "The crystal's structure or ground state is in some doubt; see the notes after the results.", "values": {"is_altermagnet": false, "largest_spin_moment_within_a_sphere_μB": 0.48}, "structure": {"cell": {"a": 4.027, "b": 12.085, "c": 5.762}, "sites": [["Co", "2a", 0, 0, 0], ["Co", "4i", 0, 0.3324, 0], ["Co", "4j", 0, 0.331, 0.5], ["Ru", "2d", 0, 0, 0.5], ["Al", "4l", 0, 0.5, 0.2453], ["Al", "8n", 0, 0.1685, 0.249]], "relaxed_in": "r²SCAN", "starting_structure": "a calculated one from the Alexandria database"}, "ground_state": {"method": "r²SCAN", "program": "dft", "energy_above_hull_meV_per_atom": 0, "magnetic_order": "antiferromagnetic", "kind_of_order_is_decided_in_this_method": false}, "notes_on_the_results": {"notes": ["In the calculated order, spins are opposed in all of the Co3–Co3 pairs at 2.81 Å and in all of the Co2–Co2 pairs at 2.83 Å. An element's sites are numbered as they come in the structure. The real crystal's pattern can be another.", "It isn't an altermagnet, since an inversion takes one spin's atoms to the other's, which makes the two spins' bands the same at every k-point. None of the orders that were searched is one.", "The remaining notes are on the crystal's structure and ground state.", "The magnetic order is undecided, since the lowest states are too close to rank with confidence. DFT often gives a metal weak moments that the real one lacks, so this one's may not be real."]}}